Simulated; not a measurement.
{"formula": "Ba4RhO", "space_group": "P2/m", "property": "electric field gradients and quadrupole couplings", "method": {"name": "r²SCAN+rVV10", "program": "dft", "known_error": "In our tests on 74 crystals, 83 quadrupole couplings of various elements lay typically 10% from the measured ones, and within 25% four times in five, though small ones can be far off."}, "notes": ["The gradients are for atoms at rest. Vzz is the tensor's principal value of largest size. A coupling is the size of eQVzz/h, for the isotope's tabulated quadrupole moment Q (Stone, IAEA, INDC(NDS)-0833, 2021). A site's number counts its element's sites in the structure's order."], "caution": "Some of these results are doubtful; see the notes after them.", "structure": {"cell": {"a": 7.406, "b": 4.24, "c": 7.269, "beta": 95.11}, "sites": [["Ba", "2m", 0.2002, 0, 0.3617], ["Ba", "2n", 0.2194, 0.5, 0.8208], ["Rh", "1a", 0, 0, 0], ["O", "1f", 0, 0.5, 0.5]], "relaxed_in": "r²SCAN+rVV10", "starting_structure": "a calculated one from the Alexandria database"}, "values": {"sites": {"Ba1": {"Vzz_1e21_V_per_m2": 9.76, "asymmetry": 0.08, "isotope": "137Ba", "quadrupole_coupling_size_MHz": 55.7, "highest_NQR_line_MHz": 27.9}, "Ba2": {"Vzz_1e21_V_per_m2": -7.24, "asymmetry": 0.93, "isotope": "137Ba", "quadrupole_coupling_size_MHz": 41.3, "highest_NQR_line_MHz": 23.5}, "Rh": {"Vzz_1e21_V_per_m2": 6.47, "asymmetry": 0.05}, "O": {"Vzz_1e21_V_per_m2": -1.71, "asymmetry": 0.14, "Vzz_axis": "towards a neighbouring Ba", "isotope": "17O", "quadrupole_coupling_size_MHz": 1.06, "highest_NQR_line_MHz": 0.317}}}, "ground_state": {"method": "r²SCAN+rVV10", "program": "dft", "energy_above_hull_meV_per_atom": 67, "magnetic_order": "none"}, "notes_on_the_results": {"notes": ["By Löwdin's projections, O's p orbital along the axis of Vzz holds 1.68 electrons, and the two across it 1.65 each on average. These counts move charge from anions to cations, so they compare only between sites with like neighbours, and to about 0.03 electron. In our tests an imbalance of under 0.2 electron followed the gradient poorly.", "At Ba1, Ba2 and Rh, a coarser mesh of k-points may change the gradient by up to a quarter, or by 0.04 × 10²¹ V/m² where it is small.", "Where the asymmetry is near 1, Vzz's sign and axis say little."]}, "run_times": {"this_property": ["r²SCAN+rVV10 single point with electric field gradients, 2 runs (6 atoms): 18 s (810 k-points) and 21 s (1,716 k-points) on 16 vCPUs.", "r²SCAN+rVV10 single point (6 atoms, 400 k-points): 11 s on 16 vCPUs (Intel Xeon).", "Together these used 13 vCPU-minutes."]}}